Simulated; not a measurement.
{"formula": "AgAtCl2", "space_group": "C2/m", "property": "relaxed structure and formation energy", "method": {"name": "r²SCAN+rVV10", "program": "our DFT code", "known_error": "On compounds with a large volume per atom in our tests, it missed measured formation enthalpies by 0.06 eV per atom and volumes by 1.7% on average."}, "notes": ["A learned potential took the relaxation's first steps, and DFT finished it. No distortion of lower symmetry was looked for, except any that an order of spins or orbitals brings, so the crystal may be unstable against one.", "The values with spin–orbit coupling rest on a further run, with no atom moved. All the others leave it out. In our tests on six compounds, our DFT code and VASP differed by 0.01 eV per atom on average in the coupling's effect on the formation energy.", "The hull is built from a list of measured and predicted phases of these elements, in the same method. Most of those were relaxed by a learned potential and then loosely by DFT, which in a few left the potential's cell as it was.", "Our list of phases has no other structure of this formula, so none was compared.", "Nearly all the compounds of At from which the hull is built are copies of like elements' compounds, so a missing competing phase is likelier than usual.", "Spin–orbit coupling, left out unless a result names it, is strong in At. In our r²SCAN tests it raised four astatides' formation energies by 0.2 eV per At atom, lowered KAtF₄'s by as much, and narrowed the astatides' gaps by up to 0.9 eV.", "Astatine has no stable isotope, so this crystal is radioactive.", "r²SCAN+rVV10 puts Cu's and Ag's filled d levels too high, so such a compound's gap is typically 1 to 2 eV too narrow, and can close."], "caution": "Some of these results are doubtful; see the notes after them.", "structure": {"cell": {"a": 7.157, "b": 4.142, "c": 7.563, "beta": 91.59}, "sites": [["Ag", "2a", 0, 0, 0], ["At", "2d", 0, 0.5, 0.5], ["Cl", "4i", 0.339, 0, 0.1789]], "relaxed_in": "r²SCAN+rVV10", "before_relaxation": {"source": "a guess, made by putting other elements into another crystal's structure, with its cell estimated from like compounds, by learned potentials and a fit to DFT's volumes", "space_group": "C2/m", "cell": {"a": 7.407, "b": 4.183, "c": 7.672, "beta": 97.15}, "sites": [["Ag", "2a", 0, 0, 0], ["At", "2d", 0, 0.5, 0.5], ["Cl", "4i", 0.352, 0, 0.17]]}}, "values": {"formation_energy_eV_per_atom": -0.475, "energy_above_hull_meV_per_atom": 29, "band_gap_eV": 0.66, "gap_is_direct": false, "least_direct_gap_eV": 0.71, "density_g_per_cm3": 5.76, "volume_Å3_per_atom": 28.01, "magnetic_order": "none", "formation_energy_with_spin_orbit_eV_per_atom": -0.535, "band_gap_with_spin_orbit_eV": 0.68, "least_direct_gap_with_spin_orbit_eV": 0.8, "dimensions_of_bonding": 3, "is_polar": false, "nearest_neighbours_Å": {"At–Cl": 2.66, "Ag–Cl": 2.74}, "neighbours": {"Ag": "6 Cl at 2.74 Å [AgCl₆ octahedron, angles 82 to 98°]", "At": "2 Cl at 2.66 Å (180° apart)", "Cl": "1 At at 2.66 Å and 3 Ag at 2.74 Å"}, "lowest_mixture_of_other_formulas": [{"formula": "AgCl", "space_group": "Fm-3m", "share_of_atoms": 0.5, "formation_energy_eV_per_atom": -0.673, "structure_is_from": "the Materials Project"}, {"formula": "AtCl", "space_group": "P2_1/c", "share_of_atoms": 0.5, "formation_energy_eV_per_atom": -0.334, "structure_is_by_analogy": true}], "energy_above_that_mixture_meV_per_atom": 29}, "notes_on_the_results": {"notes": ["With a gap as narrow as this crystal's, r²SCAN+rVV10 can put the wrong valley lowest, as it does in Ge.", "Through its 6 Cl, Ag shares edges with 6 Ag. That count leaves out At.", "The formation energy is relative to fcc Ag, solid At₂ (a calculated form, as the solid has never been made) and Cl₂ molecules.", "The relaxed crystal is itself among the listed phases, one built by analogy with a form of AgICl₂.", "No lower state came from starting with parallel or opposed spins.", "The band gap is indirect, from the zone-boundary point k = (0, 0, 0.5) to a point near k = (0.25, 0, 0.39). At their nearest, the two edges' k-points lie 0.23 Å⁻¹ apart. The least direct gap lies at a point near k = (0.2, 0, 0.42). Here k is in the reciprocal axes of the conventional cell.", "Spin–orbit coupling changes the gap by at most a third, and on average narrows the direct gaps by under a third of the least one, so the bands are taken not to be inverted by it."]}, "run_times": {"relaxation_and_ground_state": ["The learned potential PET-MAD, first guess at the structure, which DFT may not use (4 atoms): 13 s on 4 vCPUs (AMD EPYC).", "Our DFT code, r²SCAN+rVV10 single point, 7 runs: from 7 s (4 atoms, 108 k-points, light settings) to 59 s (8 atoms, 54 k-points, spin-polarised, light settings) on 4 vCPUs (Intel Xeon), summing to 2.6 min.", "Our DFT code, r²SCAN+rVV10 relaxation, 2 runs (4 atoms): 35 s (180 k-points, 2 steps) and 2.3 min (80 k-points, 14 steps) on 4 vCPUs (Intel Xeon).", "Our DFT code, r²SCAN+rVV10 single point with band energies (4 atoms, 192 k-points, bands at 309 k-points): 11 s on 16 vCPUs (Intel Xeon).", "Our DFT code, r²SCAN+rVV10 single point with band energies, 2 runs (4 atoms, 192 k-points): 15 s (bands at 18 k-points) and 17 s (bands at 22 k-points) on 4 vCPUs (Intel Xeon).", "Our DFT code, r²SCAN+rVV10+SOC single point with band energies (4 atoms, 96 k-points, bands at 12 k-points): 54 s on 4 vCPUs (Intel Xeon).", "Our DFT code, r²SCAN+rVV10+SOC single point with band energies (4 atoms, 96 k-points, with a search for the band edges over many further k-points): 37 s on 16 vCPUs (Intel Xeon).", "Together these used 41 vCPU-minutes."]}}